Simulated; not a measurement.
{"material": "amorphous SiO₂/largely crystalline HfO₂ with an oxide layer of 50% Cs and 50% Sc", "family": "dipole layers between amorphous silica and largely crystalline hafnia", "design": {"dopant": "Cs", "codopant": "Sc", "share": 50}, "added_cations_1e14_per_cm2": {"Cs": 3.63, "Sc": 3.63}, "method": "Learned potentials made this structure. NEP89 quenched the two films, and PET-MAD relaxed them, and then, with every mass set to 25 u, melted the middle of the stack at 5000 K, held it at 3200 K for 4.5 ps, cooled it to 1400 K in 9 ps and then to 100 K, and relaxed it. r²SCAN at 500 eV (PAW, Γ point, dipole correction) then relaxed it for up to 12 steps, towards 0.12 eV/Å. Atoms tagged 0 stayed where the potentials put them, and those tagged 2 moved as one body. The undoped stacks' and crystalline oxides' values were calculated beforehand in the DFT code, with the same PAW files. A threshold shift is the vacuum step of a blank, which is the same stack with a layer of HfO₂, less this stack's.", "check_against_measurements": "This method missed its check: for six elements, differences between mean shifts were 0.32 V off, where 0.25 was allowed and predicting no change gives 0.44. That supports a large change's direction, and not its size. The other quantities are unchecked. No measured shift was compared for Cs. Measured with Sc alone, in other stacks: −0.05 V for a whole film of its oxide, with fixed charge taken out (Adachi et al., ECS Transactions 11(4), 157, 2007).", "limits": "There is no silicon channel, gate metal or fixed charge, and the layer was put at the interface by hand. The potentials have no explicit long-range electrostatics. PET-MAD's energies favour large dipoles more than r²SCAN's do, so it probably exaggerates differences between layers. The slab's free faces can set its gap. The melt's height is fixed by an assumed volume for each oxide, which the added thickness mostly repeats.", "note": "This is one small glass. Its step scatters from glass to glass by 0.6 to 1.2 V, depending on the layer, so only the mean of many is a prediction. A state's shares are as the DFT code divides it among the atoms, and another division would give other shares.", "zero_of_the_shifts": "The blank only adds HfO₂ to HfO₂, which should shift nothing, yet its vacuum step lies 0.26 ± 0.05 V from that of the stack with no layer, for an unknown cause. So the zero of these shifts is unsure by about that much, and those from the blank were mostly more negative than the measured ones.", "threshold_shift_of_all_cells_V": {"mean": -1.004, "standard_error": 0.094, "cells": 127, "mean_from_the_stack_with_no_layer": -0.738}, "r2SCAN": {"vacuum_step_hafnia_less_silica_eV": -0.64, "slab_gap_eV": 4.326, "highest_filled_state_shares": {"O": 0.91, "Si": 0.05, "Hf": 0.0, "Sc": 0.0, "Cs": 0.04}, "lowest_empty_state_shares": {"O": 0.53, "Si": 0.03, "Hf": 0.3, "Sc": 0.04, "Cs": 0.09}, "threshold_shift_V": -1.201, "largest_force_left_eV_per_angstrom": 0.092, "dopants": {"Cs": {"effective_coordination_number": 4.99, "oxygen_bond_angstrom": 3.071, "share_of_its_oxygens_on_Si": 0.53, "share_of_its_oxygens_on_Hf": 0.47}, "Sc": {"effective_coordination_number": 5.23, "oxygen_bond_angstrom": 2.094, "share_of_its_oxygens_on_Si": 0.47, "share_of_its_oxygens_on_Hf": 0.53}}, "Si_O_Si_bridges": 44, "oxygens_on_one_Si": 8, "O_O_bonds": 0}, "structure_from_the_learned_potentials": {"cell_angstrom": [10.5, 10.5, 30.0], "elements": "O Si O Si O O Si Si O Si O Si O O O O Si O O O O Si Si O O O Si O O O O O Si O O O O Si O O O O Si O O Si Si Si O O O Si O O Si O O O O O O Si Si O O O O O Si Si Si Si O Hf O O Hf O O O Hf Hf O O O Hf O Hf O Hf O O Hf O O O O Hf O O O O O Hf Hf O O Hf Hf O O Hf Hf O Hf O O Hf O O O O O O O O Hf O Hf O Hf O O O O O O Hf O O O Hf Hf Hf O Sc O O Cs O Sc Cs O Cs Sc O O Sc Cs O", "tags": "0011100001111100010101111001100101010111011010111111001101100000000000111122222221121211112122221211111121212222222221211112222111221212111121111111111111111111", "positions_angstrom": [[10.264, 2.8, 5.617], [2.263, 7.018, 7.161], [4.357, 6.09, 13.733], [7.539, 0.578, 12.213], [4.009, 7.005, 11.167], [3.798, 2.827, 8.406], [10.419, 5.594, 7.656], [8.931, 3.667, 6.125], [3.517, 6.931, 6.158], [4.926, 6.964, 12.58], [5.143, 1.837, 10.224], [3.628, 2.447, 9.982], [8.045, 4.417, 11.871], [4.933, 9.779, 10.767], [2.628, 7.058, 8.741], [5.298, 7.05, 7.982], [6.586, 6.3, 8.574], [8.439, 10.108, 13.078], [7.691, 7.498, 8.639], [8.791, 6.625, 10.814], [1.378, 5.684, 6.978], [0.08, 10.149, 16.206], [4.777, 9.979, 12.359], [8.955, 2.576, 10.043], [0.693, 10.48, 11.399], [4.754, 1.205, 6.464], [3.985, 2.627, 6.802], [7.289, 0.392, 10.611], [3.106, 2.244, 15.622], [5.816, 10.239, 8.435], [1.142, 0.468, 6.247], [4.99, 8.562, 13.087], [9.658, 3.0, 8.687], [3.263, 10.469, 12.656], [2.437, 2.69, 6.253], [1.403, 1.712, 13.045], [10.167, 6.987, 8.433], [7.465, 5.818, 11.288], [2.988, 3.641, 10.907], [5.972, 0.541, 12.847], [7.506, 3.908, 5.339], [1.718, 8.335, 10.724], [5.808, 0.358, 9.932], [3.308, 9.922, 7.557], [0.154, 3.693, 11.582], [5.055, 7.336, 6.394], [0.666, 9.428, 10.142], [9.066, 7.527, 9.494], [6.496, 5.577, 10.009], [8.482, 1.985, 12.434], [9.627, 8.928, 10.033], [1.697, 4.343, 11.733], [1.452, 8.335, 6.653], [1.031, 9.946, 8.653], [2.583, 7.001, 10.371], [2.629, 1.25, 10.456], [5.306, 8.948, 6.171], [1.666, 5.796, 10.98], [6.527, 6.601, 12.322], [5.923, 6.235, 5.529], [10.247, 4.506, 8.839], [1.723, 9.815, 7.232], [6.281, 4.722, 6.1], [6.855, 5.044, 7.59], [4.933, 3.802, 6.172], [8.547, 2.899, 7.508], [9.44, 5.187, 6.435], [0.447, 2.175, 8.102], [0.943, 2.064, 6.532], [4.836, 10.209, 7.129], [2.045, 0.78, 11.914], [9.1, 3.229, 11.52], [7.922, 3.623, 17.029], [9.407, 6.55, 20.485], [0.698, 6.34, 24.598], [0.693, 8.782, 24.659], [9.447, 2.394, 24.236], [2.443, 6.389, 22.639], [4.193, 6.339, 24.596], [2.444, 1.142, 22.655], [2.444, 7.635, 24.228], [4.26, 3.881, 19.432], [7.668, 5.256, 20.856], [9.444, 9.114, 22.846], [4.186, 2.51, 20.89], [5.946, 2.394, 24.237], [4.272, 10.448, 20.906], [6.007, 1.418, 20.549], [2.412, 10.234, 19.068], [2.384, 6.409, 20.553], [5.941, 6.393, 22.638], [7.747, 2.514, 20.625], [0.697, 4.977, 23.121], [2.444, 3.86, 22.839], [7.695, 8.782, 24.661], [0.695, 3.539, 24.655], [9.312, 10.467, 19.09], [9.444, 7.638, 24.229], [0.638, 5.207, 20.974], [6.089, 8.042, 18.897], [7.629, 7.754, 20.96], [10.091, 2.554, 14.747], [0.868, 2.492, 20.42], [0.625, 3.964, 18.975], [4.195, 10.228, 23.137], [9.466, 5.179, 18.973], [9.447, 6.39, 22.642], [2.857, 1.077, 17.163], [7.696, 10.23, 23.139], [5.946, 3.864, 22.842], [7.696, 1.097, 24.614], [2.445, 2.392, 24.237], [0.695, 10.229, 23.138], [9.448, 3.86, 22.837], [7.698, 4.976, 23.118], [0.698, 1.095, 24.614], [4.193, 8.78, 24.657], [9.518, 1.376, 20.501], [4.196, 1.094, 24.612], [9.119, 0.374, 15.999], [4.246, 5.243, 21.009], [5.86, 2.716, 18.926], [7.702, 0.028, 21.086], [5.946, 9.118, 22.849], [7.698, 3.539, 24.652], [5.945, 1.146, 22.655], [5.944, 7.636, 24.228], [4.123, 10.033, 17.182], [7.709, 9.18, 19.551], [0.677, 0.016, 21.004], [4.194, 4.976, 23.12], [2.444, 9.115, 22.846], [5.88, 5.201, 18.957], [9.446, 1.141, 22.656], [2.484, 5.03, 19.039], [7.693, 6.342, 24.592], [3.927, 7.657, 20.108], [2.457, 1.202, 20.527], [9.474, 2.621, 18.821], [9.181, 7.91, 18.977], [4.194, 3.537, 24.653], [7.644, 3.865, 19.006], [4.434, 9.383, 19.084], [5.948, 6.587, 20.43], [0.864, 7.65, 20.251], [1.521, 3.058, 14.718], [0.359, 8.838, 17.086], [6.135, 0.039, 19.061], [9.318, 6.345, 16.396], [0.89, 0.88, 16.962], [9.988, 0.794, 13.761], [5.693, 3.743, 14.718], [0.622, 9.962, 14.69], [6.565, 9.443, 15.606], [0.442, 9.241, 19.095], [2.942, 2.367, 18.686], [1.918, 4.434, 13.318], [9.501, 2.423, 16.699], [1.901, 7.473, 14.092], [0.642, 3.733, 16.981]]}, "structure_after_r2SCAN": {"cell_angstrom": [10.5, 10.5, 30.0], "elements": "O Si O Si O O Si Si O Si O Si O O O O Si O O O O Si Si O O O Si O O O O O Si O O O O Si O O O O Si O O Si Si Si O O O Si O O Si O O O O O O Si Si O O O O O Si Si Si Si O Hf O O Hf O O O Hf Hf O O O Hf O Hf O Hf O O Hf O O O O Hf O O O O O Hf Hf O O Hf Hf O O Hf Hf O Hf O O Hf O O O O O O O O Hf O Hf O Hf O O O O O O Hf O O O Hf Hf Hf O Sc O O Cs O Sc Cs O Cs Sc O O Sc Cs O", "tags": "0011100001111100010101111001100101010111011010111111001101100000000000111122222221121211112122221211111121212222222221211112222111221212111121111111111111111111", "positions_angstrom": [[10.264, 2.8, 5.617], [2.263, 7.018, 7.161], [4.532, 5.907, 13.627], [7.607, 0.507, 12.136], [4.04, 6.957, 11.127], [3.798, 2.827, 8.406], [10.419, 5.594, 7.656], [8.931, 3.667, 6.125], [3.517, 6.931, 6.158], [4.982, 6.893, 12.517], [5.159, 1.821, 10.238], [3.643, 2.419, 9.969], [8.048, 4.397, 11.882], [5.011, 9.716, 10.751], [2.628, 7.058, 8.741], [5.298, 7.05, 7.982], [6.586, 6.3, 8.574], [8.565, 9.99, 12.859], [7.691, 7.498, 8.639], [8.838, 6.57, 10.775], [1.378, 5.684, 6.978], [0.263, 9.941, 15.876], [4.836, 9.9, 12.342], [8.966, 2.575, 10.044], [0.74, 10.476, 11.372], [4.754, 1.205, 6.464], [3.985, 2.627, 6.802], [7.324, 0.392, 10.539], [3.275, 2.024, 15.364], [5.816, 10.239, 8.435], [1.142, 0.468, 6.247], [4.965, 8.473, 13.072], [9.658, 3.0, 8.687], [3.35, 10.458, 12.602], [2.437, 2.69, 6.253], [1.534, 1.741, 12.896], [10.167, 6.987, 8.433], [7.504, 5.796, 11.259], [2.98, 3.575, 10.91], [6.069, 0.418, 12.824], [7.506, 3.908, 5.339], [1.738, 8.314, 10.716], [5.825, 0.347, 9.927], [3.308, 9.922, 7.557], [0.15, 3.691, 11.586], [5.055, 7.336, 6.394], [0.683, 9.401, 10.138], [9.072, 7.523, 9.489], [6.513, 5.552, 9.998], [8.476, 1.94, 12.402], [9.641, 8.913, 10.042], [1.705, 4.313, 11.738], [1.452, 8.335, 6.653], [1.031, 9.946, 8.653], [2.59, 6.97, 10.372], [2.685, 1.168, 10.354], [5.306, 8.948, 6.171], [1.69, 5.752, 10.954], [6.612, 6.674, 12.255], [5.923, 6.235, 5.529], [10.247, 4.506, 8.839], [1.723, 9.815, 7.232], [6.281, 4.722, 6.1], [6.855, 5.044, 7.59], [4.933, 3.802, 6.172], [8.547, 2.899, 7.508], [9.44, 5.187, 6.435], [0.447, 2.175, 8.102], [0.943, 2.064, 6.532], [4.836, 10.209, 7.129], [2.141, 0.74, 11.837], [9.109, 3.204, 11.532], [8.074, 3.351, 16.72], [9.614, 6.254, 20.101], [0.903, 6.006, 24.214], [0.898, 8.448, 24.276], [9.653, 2.06, 23.853], [2.649, 6.056, 22.256], [4.399, 6.005, 24.213], [2.65, 0.808, 22.272], [2.649, 7.302, 23.845], [4.459, 3.539, 19.077], [7.868, 4.932, 20.476], [9.65, 8.78, 22.463], [4.385, 2.187, 20.545], [6.152, 2.06, 23.853], [4.473, 10.11, 20.512], [6.203, 1.082, 20.178], [2.61, 9.898, 18.678], [2.6, 6.082, 20.177], [6.147, 6.06, 22.255], [7.938, 2.182, 20.285], [0.902, 4.643, 22.738], [2.65, 3.526, 22.456], [7.901, 8.448, 24.278], [0.901, 3.205, 24.272], [9.498, 10.18, 18.701], [9.65, 7.304, 23.846], [0.84, 4.876, 20.583], [6.294, 7.714, 18.507], [7.832, 7.43, 20.57], [10.193, 2.407, 14.507], [1.088, 2.159, 20.046], [0.806, 3.684, 18.668], [4.4, 9.895, 22.754], [9.658, 4.909, 18.594], [9.653, 6.056, 22.259], [3.036, 0.746, 16.796], [7.902, 9.896, 22.756], [6.152, 3.531, 22.458], [7.902, 0.763, 24.231], [2.651, 2.058, 23.854], [0.9, 9.895, 22.754], [9.654, 3.526, 22.454], [7.904, 4.642, 22.735], [0.904, 0.761, 24.23], [4.398, 8.446, 24.274], [9.717, 1.056, 20.134], [4.402, 0.76, 24.229], [9.3, 0.142, 15.656], [4.448, 4.924, 20.633], [6.068, 2.395, 18.584], [7.901, -0.305, 20.703], [6.152, 8.784, 22.466], [7.904, 3.205, 24.268], [6.151, 0.812, 22.272], [6.15, 7.302, 23.845], [4.301, 9.683, 16.77], [7.904, 8.862, 19.171], [0.874, -0.32, 20.612], [4.4, 4.642, 22.737], [2.649, 8.781, 22.463], [6.065, 4.886, 18.588], [9.651, 0.807, 22.273], [2.694, 4.691, 18.676], [7.899, 6.008, 24.209], [4.125, 7.324, 19.696], [2.664, 0.862, 20.148], [9.664, 2.358, 18.511], [9.398, 7.621, 18.605], [4.4, 3.203, 24.27], [7.831, 3.565, 18.704], [4.632, 9.055, 18.682], [6.137, 6.27, 20.045], [1.074, 7.313, 19.863], [1.63, 2.959, 14.654], [0.531, 8.6, 16.708], [6.324, -0.282, 18.667], [9.364, 5.961, 15.941], [1.048, 0.662, 16.668], [10.144, 0.659, 13.509], [5.789, 3.474, 14.514], [0.848, 9.831, 14.37], [6.846, 9.079, 15.373], [0.636, 8.936, 18.739], [3.19, 1.997, 18.331], [1.941, 4.437, 13.315], [9.64, 2.148, 16.412], [2.254, 7.27, 14.536], [0.837, 3.5, 16.657]]}, "run_times": ["melt and quench of 2 cells with the learned potential PET-MAD, 64 runs (160 atoms): 2,066 to 4,854 s each on 4 vCPUs (AMD EPYC, Intel Xeon).", "r²SCAN relaxation, 127 runs (160 atoms): 124 to 1,353 s each on 16 vCPUs (AMD EPYC, Intel Xeon).", "HSE06 single point, 4 runs (160 atoms): 469 to 1,361 s each on 16 vCPUs (AMD EPYC, Intel Xeon)."]}